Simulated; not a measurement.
{"formula": "La4V5Si4O22", "space_group": "P-1", "property": "electric field gradients and quadrupole couplings", "method": {"name": "r²SCAN+U (U = 1 eV on V)", "program": "dft", "known_error": "In our tests on 74 crystals, none a known magnet or with a U, 83 quadrupole couplings lay typically 10% from the measured ones, but small ones can be far off, and in four salts with nearly degenerate d orbitals Fe's Mössbauer splittings were mostly 1.6 to 3 times too large."}, "notes": ["The gradients are for atoms at rest. Vzz is the tensor's principal value of largest size. A coupling is the size of eQVzz/h, for the isotope's tabulated quadrupole moment Q (Stone, IAEA, INDC(NDS)-0833, 2021). A site's number counts its element's sites in the structure's order.", "The gradients are those of the magnetic state, whose order, uneven filling of the orbitals or slight distortion can give a site a gradient or an asymmetry that the structure's symmetry forbids. Where it makes a site's atoms differ, the largest is given. An NQR line leaves out the hyperfine field of that order, which would split it.", "The remaining notes are on the crystal's structure and ground state.", "In our tests on oxides, the gap in r²SCAN with a U missed measured ones by 0.5 eV on average, and was about as often too wide as too narrow.", "r²SCAN+U can choose the wrong magnetic order, or give one to a crystal that really has none.", "With a U, an order of the d orbitals can distort a crystal far more than it really does."], "caution": "Some of these results are doubtful; see the notes after them.", "structure": {"cell": {"a": 5.643, "b": 7.293, "c": 11.143, "alpha": 80.27, "beta": 89.89, "gamma": 67.6}, "sites": [["La", "2i", 0.1386, 0.714, 0.2578], ["La", "2i", 0.4241, 0.1439, 0.2521], ["V", "1a", 0, 0, 0], ["V", "1b", 0, 0, 0.5], ["V", "1c", 0, 0.5, 0], ["V", "1d", 0.5, 0, 0], ["V", "1e", 0.5, 0.5, 0], ["Si", "2i", 0.2024, 0.5918, 0.7306], ["Si", "2i", 0.3621, 0.2771, 0.5431], ["O", "2i", 0.0127, 0.4487, 0.1837], ["O", "2i", 0.0777, 0.8202, 0.6593], ["O", "2i", 0.1503, 0.6991, 0.0139], ["O", "2i", 0.1991, 0.1334, 0.5808], ["O", "2i", 0.2363, 0.0431, 0.8705], ["O", "2i", 0.2629, 0.4317, 0.6392], ["O", "2i", 0.2752, 0.9577, 0.1279], ["O", "2i", 0.3169, 0.3805, 0.4032], ["O", "2i", 0.3358, 0.8541, 0.4117], ["O", "2i", 0.361, 0.2879, 0.0197], ["O", "2i", 0.4627, 0.5489, 0.8105]], "relaxed_in": "r²SCAN+U (U = 1 eV on V)", "starting_structure": "a calculated one from the Materials Project"}, "values": {"sites": {"La1": {"Vzz_1e21_V_per_m2": -9.51, "asymmetry": 0.63, "isotope": "139La", "quadrupole_coupling_size_MHz": 47.4, "highest_NQR_line_MHz": 9.72}, "La2": {"Vzz_1e21_V_per_m2": -12.7, "asymmetry": 0.37, "isotope": "139La", "quadrupole_coupling_size_MHz": 63.3, "highest_NQR_line_MHz": 13.4}, "V1": {"Vzz_1e21_V_per_m2": -6.17, "asymmetry": 0.98, "isotope": "51V", "quadrupole_coupling_size_MHz": 7.76, "highest_NQR_line_MHz": 1.49}, "V2": {"Vzz_1e21_V_per_m2": -7.38, "asymmetry": 0.64, "Vzz_axis": "at 65° to its shortest bond (to O)", "isotope": "51V", "quadrupole_coupling_size_MHz": 9.28, "highest_NQR_line_MHz": 1.9}, "V3": {"Vzz_1e21_V_per_m2": -8.19, "asymmetry": 0.89, "Vzz_axis": "at 58° to its shortest bond (to O)", "isotope": "51V", "quadrupole_coupling_size_MHz": 10.3, "highest_NQR_line_MHz": 2.02}, "V4": {"Vzz_1e21_V_per_m2": 7.11, "asymmetry": 0.04, "Vzz_axis": "at 44° to its shortest bond (to O)", "isotope": "51V", "quadrupole_coupling_size_MHz": 8.93, "highest_NQR_line_MHz": 1.91}, "V5": {"Vzz_1e21_V_per_m2": -3.34, "asymmetry": 0.89, "Vzz_axis": "at 81° to its shortest bond (to O)", "isotope": "51V", "quadrupole_coupling_size_MHz": 4.2, "highest_NQR_line_MHz": 0.825}, "Si1": {"Vzz_1e21_V_per_m2": 1.92, "asymmetry": 0.68}, "Si2": {"Vzz_1e21_V_per_m2": -2.9, "asymmetry": 0.97}, "O1": {"Vzz_1e21_V_per_m2": 3.85, "asymmetry": 0.34, "isotope": "17O", "quadrupole_coupling_size_MHz": 2.38, "highest_NQR_line_MHz": 0.7}, "O2": {"Vzz_1e21_V_per_m2": 4.53, "asymmetry": 0.37, "isotope": "17O", "quadrupole_coupling_size_MHz": 2.81, "highest_NQR_line_MHz": 0.821}, "O3": {"Vzz_1e21_V_per_m2": 3.08, "asymmetry": 0.41, "isotope": "17O", "quadrupole_coupling_size_MHz": 1.9, "highest_NQR_line_MHz": 0.554}, "O4": {"Vzz_1e21_V_per_m2": 4.7, "asymmetry": 0.36, "isotope": "17O", "quadrupole_coupling_size_MHz": 2.91, "highest_NQR_line_MHz": 0.853}, "O5": {"Vzz_1e21_V_per_m2": -3.95, "asymmetry": 0.24, "isotope": "17O", "quadrupole_coupling_size_MHz": 2.45, "highest_NQR_line_MHz": 0.725}, "O6": {"Vzz_1e21_V_per_m2": 8.55, "asymmetry": 0.1, "isotope": "17O", "quadrupole_coupling_size_MHz": 5.29, "highest_NQR_line_MHz": 1.59}, "O7": {"Vzz_1e21_V_per_m2": -3.65, "asymmetry": 0.23, "isotope": "17O", "quadrupole_coupling_size_MHz": 2.26, "highest_NQR_line_MHz": 0.671}, "O8": {"Vzz_1e21_V_per_m2": 4.34, "asymmetry": 0.74, "isotope": "17O", "quadrupole_coupling_size_MHz": 2.69, "highest_NQR_line_MHz": 0.742}, "O9": {"Vzz_1e21_V_per_m2": 4.53, "asymmetry": 0.29, "isotope": "17O", "quadrupole_coupling_size_MHz": 2.81, "highest_NQR_line_MHz": 0.828}, "O10": {"Vzz_1e21_V_per_m2": 3.4, "asymmetry": 0.33, "isotope": "17O", "quadrupole_coupling_size_MHz": 2.1, "highest_NQR_line_MHz": 0.618}, "O11": {"Vzz_1e21_V_per_m2": 4.26, "asymmetry": 0.29, "isotope": "17O", "quadrupole_coupling_size_MHz": 2.64, "highest_NQR_line_MHz": 0.778}}}, "ground_state": {"method": "r²SCAN+U", "program": "dft", "energy_above_hull_meV_per_atom": 0, "magnetic_order": "ferromagnetic", "kind_of_order_is_decided_in_this_method": false}, "notes_on_the_results": {"notes": ["By Löwdin's projections, V2's d orbitals hold 3.16 electrons, and dxy + dx²−y² − (dxz + dyz)/2 − dz² is −0.61, with z along the axis of Vzz; V3's d orbitals hold 3.26 electrons, and dxy + dx²−y² − (dxz + dyz)/2 − dz² is −0.56, with z along the axis of Vzz; V4's d orbitals hold 3.21 electrons, and dxy + dx²−y² − (dxz + dyz)/2 − dz² is +0.46, with z along the axis of Vzz. These counts move charge from anions to cations, so they compare only between sites with like neighbours, and to about 0.03 electron. A positive imbalance makes Vzz more positive, but uneven p orbitals, which aren't counted, often outweigh it.", "Where the asymmetry is near 1, Vzz's sign and axis say little.", "The remaining notes are on the crystal's structure and ground state.", "The crystal's relaxation began in space group C2/m with 35 atoms in the primitive cell, and didn't keep that symmetry.", "The magnetic order is undecided, since the lowest states are too close to rank with confidence.", "The electrons with a U may settle in several states, and this is the lowest that a search found in this cell."]}, "run_times": {"this_property": ["r²SCAN+U single point with electric field gradients (35 atoms, 120 k-points, spin-polarised): 2.6 min on 16 vCPUs (AMD EPYC).", "r²SCAN+U single point (35 atoms, 120 k-points, spin-polarised): 3.3 min on 16 vCPUs (AMD EPYC).", "Together these used 95 vCPU-minutes."]}}